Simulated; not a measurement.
{"formula": "C40H28MnN2O6", "space_group": "P-1", "property": "refractive index and optical absorption", "method": {"name": "r²SCAN+rVV10 by independent particles, moved to HSE06's gap, without excitons, local fields, phonons or spin–orbit coupling", "program": "dft", "known_error": "We have no test on magnets, and in our tests on 54 other crystals with direct gaps over 1.2 eV, it missed the refractive index measured below the gap by 3% on average."}, "notes": ["The onsets share the error of HSE06's gap. In our tests on eight chalcogenides of divalent manganese, HSE06 missed the measured gap by 0.3 eV on average, and was about 1 eV too narrow in the one oxide.", "Coordinates of k are in the reciprocal axes of the conventional cell.", "The remaining notes are on the crystal's structure and ground state.", "Without a U, the gap in r²SCAN+rVV10 of a compound with moments on an open d shell can be several times too narrow.", "r²SCAN+rVV10 can choose the wrong magnetic order, or give one to a crystal that really has none."], "caution": "Some of these results are doubtful; see the notes after them.", "structure": {"cell": {"a": 8.169, "b": 9.86, "c": 10.712, "alpha": 111.65, "beta": 96.5, "gamma": 107.79}, "sites": [["N", "2i", 0.2554, 0.0672, 0.9263], ["H", "2i", -0.0148, 0.4363, 0.1043], ["H", "2i", 0.0606, 0.1135, 0.7184], ["H", "2i", 0.0807, 0.9235, 0.5168], ["H", "2i", 0.1043, 0.3551, 0.9232], ["H", "2i", 0.1765, 0.7215, 0.5438], ["H", "2i", 0.2103, 0.8371, 0.799], ["H", "2i", 0.2626, 0.8295, 0.1151], ["H", "2i", 0.3249, 0.301, 0.0536], ["H", "2i", 0.3448, 0.0547, 0.4096], ["H", "2i", 0.4063, 0.5924, 0.7291], ["H", "2i", 0.3609, 0.6196, 0.9665], ["H", "2i", 0.4623, 0.5633, 0.1831], ["H", "2i", 0.4836, 0.1045, 0.2364], ["H", "2i", 0.492, 0.8301, 0.342], ["Mn", "1a", 0, 0, 0], ["C", "2i", 0.0203, 0.2033, 0.7052], ["C", "2i", 0.0062, 0.5434, 0.1937], ["C", "2i", 0.0454, 0.3401, 0.8206], ["C", "2i", 0.0592, 0.8171, 0.4258], ["C", "2i", 0.0874, 0.5633, 0.3257], ["C", "2i", 0.1136, 0.7032, 0.4414], ["C", "2i", 0.1232, 0.2982, 0.2443], ["C", "2i", 0.1466, 0.4462, 0.3451], ["C", "2i", 0.1916, 0.1981, 0.2877], ["C", "2i", 0.2868, 0.2585, 0.4297], ["C", "2i", 0.3055, 0.4097, 0.5217], ["C", "2i", 0.3084, 0.9565, 0.8463], ["C", "2i", 0.3615, 0.1723, 0.4809], ["C", "2i", 0.3739, 0.2157, 0.9897], ["C", "2i", 0.3955, 0.4752, 0.6613], ["C", "2i", 0.3979, 0.857, 0.1045], ["C", "2i", 0.4504, 0.2361, 0.6186], ["C", "2i", 0.4671, 0.3879, 0.7087], ["C", "2i", 0.4524, 0.7412, 0.0224], ["C", "2i", 0.479, 0.9892, 0.8277], ["O", "2i", 0.0428, 0.2421, 0.1138], ["O", "2i", 0.1668, 0.0618, 0.199], ["O", "2i", 0.2371, 0.498, 0.4795]], "relaxed_in": "r²SCAN+rVV10", "starting_structure": "a measured one from the Crystallography Open Database"}, "values": {"refractive_index_at_long_wavelengths": 1.88, "electronic_permittivity": 3.52, "refractive_index_at_589_nm": 1.99, "refractive_index_at_589_nm_by_polarisation": {"at 37° from a": 1.64, "at 34° from c": 1.98, "at 18° from b": 2.29}, "birefringence_at_long_wavelengths": 0.485, "birefringence_at_589_nm": 0.644, "abbe_number": null, "onset_of_direct_absorption_at_1_per_μm_eV": 2.91, "onset_above_band_gap_eV": 0.86, "onset_of_direct_absorption_at_10_per_μm_eV": 3.21, "direct_absorption_at_589_nm_per_μm": 0, "efficiency_of_an_ideal_solar_cell_0.5_μm_thick_by_direct_absorption_percent": 7.3}, "ground_state": {"method": "r²SCAN+rVV10", "program": "dft", "energy_above_hull_meV_per_atom": 215, "magnetic_order": "ferromagnetic", "kind_of_order_is_decided_in_this_method": false}, "notes_on_the_results": {"notes": ["Every transition is moved up by 1.38 eV, which makes the least direct gap 2.11 eV, as in HSE06. The band gap in HSE06 is 2.05 eV, and without a phonon or the flip of a spin nothing is absorbed between the two.", "The transition across r²SCAN+rVV10's least direct gap, at the zone-boundary point k = (0, 0.5, −0.5), is forbidden or nearly so: its Kane energy 2|p|²/m is under 0.01 eV. The first transition at that point whose mean Kane energy is 1 eV or more lies 1.28 eV higher.", "Direct absorption that is under 1 per μm, but can still matter in a thick piece, begins at the least direct gap of 2.11 eV.", "Some polarisation reaches 1 per μm at 2.89 eV, and each has done so by 3.82 eV. But they don't all reach it at once until 4.28 eV.", "Up to 9 eV, the mean ε₂, smoothed by 0.1 eV, has peaks of 3.8 at 3.5 eV, 2.9 at 4.9 eV, 4.4 at 6.3 eV and 4.4 at 6.9 eV.", "The mean index rises by 0.0971 from 656 to 486 nm, for an Abbe number of 10.2, which doesn't count, since the crystal absorbs at or near those wavelengths.", "Sunlight (AM1.5G) offers 13.5 mA/cm² above the band gap of 2.05 eV, of which a film 500 nm thick on a mirror, with no reflection at its front, absorbs 4.6 by direct transitions. With only the radiative loss of a perfect absorber with that gap, a film's efficiency would be 7.3%. That is as uncertain as the absorption near the edge.", "The shift exceeds the gap that it corrects, so the strength of the absorption near the edge is uncertain. Where that absorption is strong, the index is uncertain too, even at long wavelengths. In a magnet one shift for all transitions is crude, and those within an ion's own shell, which colour many such crystals, are missing.", "The remaining notes are on the crystal's structure and ground state.", "Its volume ends 7% smaller than in the measured structure from which it began. The calculation leaves out thermal and zero-point expansion.", "The magnetic order is undecided, since the lowest states are too close to rank with confidence. The spins lie 8.2 Å or more apart and hardly couple, so they would be paramagnetic at all but the lowest temperatures."]}, "run_times": {"this_property": ["HSE06 single point with band energies (77 atoms, 12 k-points, bands at 7 k-points, spin-polarised): 1.8 min on 32 vCPUs (Intel Xeon).", "r²SCAN+rVV10 single point with independent-particle optics (77 atoms, 64 k-points, 314 bands, k·p interpolation between the k-points, spin-polarised): 3.7 min on 16 vCPUs (Intel Xeon).", "r²SCAN+rVV10 single point with independent-particle optics, with its SCF unconverged (77 atoms, 64 k-points, 1 k-point for the optics, 96 empty bands, spin-polarised): 19 min on 16 vCPUs (Intel Xeon).", "r²SCAN+rVV10 single point with independent-particle optics (77 atoms, 64 k-points, 1 k-point for the optics, 96 empty bands, spin-polarised): 4.0 min on 16 vCPUs (Intel Xeon).", "Together these used 8.0 vCPU-hours."]}}